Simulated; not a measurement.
{"property": "how strain changes a hop's barrier", "host": "fcc Al", "formula": "Al", "defect": "Ge on a site of Al paired with a vacancy of Al", "symbol": "Ge_Al–v_Al", "method": "Plane-wave PAW DFT, in a supercell of 108 sites with 6×6×6 k-points, Methfessel–Paxton smearing of 0.2 eV and the defect's own symmetry, at 0 K and without vibrations, dispersion or spin–orbit coupling. The starts are the lowest form and the highest saddle of the lowest path for long-range travel that a search with elastic bands had found in r²SCAN, without strain and with an older build. That path keeps the vacancy within 4.0 Å of the guest. PBEsol relaxed the atoms to 0.005 eV/Å without strain, and to 0.01 at each strain of the series. The saddle, to twice those forces, came from a minimum-mode search on 2×2×2 k-points that tested its curvature and order once but not its ends, and was mostly followed by relaxations across that mode and our own Newton steps along it. r²SCAN and RPBE each moved the atoms again, without strain. Each method has its own lattice and elastic constants, and its cutoff's middle is 390 eV in PBEsol, 450 eV in r²SCAN and 390 eV in RPBE. Each relaxed cell was searched for lower electronic states of that symmetry. A strained one starts from the unstrained structure and magnetic order, so another form may come lower under strain. Dipoles come from the stress less the perfect supercell's, averaged over the defect's own symmetry.", "known_error": "This kind missed its check against measurements. The main methods missed five measured migration volumes, all small and four of them in metals, by 93% of their mean size on average, and one in its sign. PBEsol came within 15% on average of ten activation volumes of diffusion in Cu, Ag, Au and Al, but those are mostly the vacancy's formation. Five interstitials' anisotropies at rest in bcc metals came within 4% on average, though four were measured only as one range. No compound or saddle's anisotropy was checked. The k-mesh suits the barrier and the migration volume, in which its error mostly cancels, but is coarse for each state's own relaxation volume and dipole. ", "definitions": "Strain and stress are positive in tension. The conventional cell's a lies along x and its b in the plane of x and y, and tensors are listed as xx, yy, zz, yz, xz and xy. The elastic dipole is minus the formation energy's slope in the strain, with the atoms' chemical potentials fixed. The relaxation volume is that energy's slope in the pressure, where 1 Å³ is 6.24 meV/GPa. It's the crystal's change of volume at a fixed number of sites. An atom's listed neighbours are only its nearest, and may leave out bonds that are over about a tenth longer. So these volumes and the series leave out the new site that a vacancy's atom may take elsewhere, which its formation volume and enthalpy would include. The barrier is the saddle's energy over the lowest form's, which needn't lie beside it, and leaves out the defect's formation. The migration dipole is the saddle's less the mean over the lowest form's orientations, and a positive migration volume means that pressure raises the barrier. Under biaxial strain the crystal is a film on the named plane with a free face, and under uniaxial stress a bar along the named direction with free sides, both by linear elasticity. Slopes are for the printed orientation under each equivalent plane or direction. The series takes at each sign the one that lowers the energy most, as if the defect could turn, and does so for the form and the saddle separately, so it gives the easiest copy of this hop, which needn't be enough for long-range travel. The barrier's slopes hold only while a strain splits the lowest form's orientations by less than kT.", "notes": [], "host_crystal": {"space_group": "Fm-3m", "a_b_c_Å": {"PBEsol": [4.015, 4.015, 4.015], "r²SCAN": [3.994, 3.994, 3.994], "RPBE": [4.065, 4.065, 4.065]}, "volume_per_atom_Å3": {"PBEsol": 16.18, "r²SCAN": 15.93, "RPBE": 16.8}, "bulk_modulus_GPa": {"PBEsol": 82, "r²SCAN": 92, "RPBE": 76}, "elastic_constants_in_PBEsol_GPa": {"C11": 118, "C12": 64, "C44": 36}}, "lowest_form": {"structure_in_PBEsol": {"point_group_within_0.04_Å": "mm2", "in_words": "One Ge has 11 Al at 2.77 to 2.94 Å, and lies on a site of Al, which in the perfect crystal has 12 neighbours at a mean 2.84 Å. A site of Al, which in the perfect crystal has 12 neighbours at a mean 2.84 Å, is empty, with 1 Ge at 2.72 Å and 11 Al at 2.79 to 2.80 Å from its middle.", "nearest_atoms_Å": ["Ge -0.96 -0.96 0.00", "Al 0.97 -1.02 1.98", "Al -1.02 0.97 1.98", "Al 0.97 -1.02 -1.98", "Al -1.02 0.97 -1.98", "Al 0.96 2.93 1.97", "Al 2.93 0.96 1.97", "Al 0.96 2.93 -1.97", "Al 2.93 0.96 -1.97", "Al -1.02 2.94 0.00", "Al 2.94 -1.02 0.00", "Al 2.94 2.94 0.00", "Al -3.06 0.97 0.00", "Al 0.97 -3.06 0.00", "Al -3.05 -1.04 2.01", "Al -1.04 -3.05 2.01", "Al -3.05 -1.04 -2.01", "Al -1.04 -3.05 -2.01", "Al -3.04 -3.04 0.00"]}, "Bader_charges_and_volumes_in_PBEsol": "Ge -1.11 e and 23.6 Å³", "elastic_dipole_eV": {"PBEsol": [-2.0, -2.0, -2.2, 0.0, 0.0, -0.3], "r²SCAN": [-1.5, -1.5, -1.6, 0.0, 0.0, -0.3], "RPBE": [-1.5, -1.5, -1.5, 0.0, 0.0, -0.3]}, "relaxation_volume_Å3": {"PBEsol": -4.0, "r²SCAN": -2.7, "RPBE": -3.2}}, "saddle": {"structure_in_PBEsol": {"point_group_within_0.04_Å": "m", "in_words": "One Ge has 1 Al at 2.58 Å and 9 Al at 2.77 to 2.88 Å, and lies on a site of Al, which in the perfect crystal has 12 neighbours at a mean 2.84 Å. One Al lies between the sites, with 1 Ge at 2.58 Å and 3 Al at 2.61 to 2.62 Å. A site of Al, which in the perfect crystal has 12 neighbours at a mean 2.84 Å, is empty, with 10 Al at 2.75 to 3.00 Å and 1 Ge at 2.96 Å from its middle. A second has the same distances.", "nearest_atoms_Å": ["Ge -0.79 -1.59 -0.79", "Al 0.27 0.51 0.27", "Al 1.33 -1.62 1.33", "Al -0.78 2.67 -0.78", "Al 1.29 2.69 1.29", "Al 1.22 0.54 3.19", "Al 3.19 0.54 1.22", "Al -2.70 0.56 -0.71", "Al -2.71 0.54 3.22", "Al -2.79 -3.51 -0.75", "Al -0.71 0.56 -2.70", "Al 3.22 0.54 -2.71", "Al -0.75 -3.51 -2.79", "Al -0.74 -1.45 3.22", "Al 3.22 -1.45 -0.74", "Al -2.72 -1.44 1.26", "Al -2.71 2.53 1.26", "Al -0.74 2.53 3.22", "Al 1.26 -1.44 -2.72", "Al 3.22 2.53 -0.74"]}, "Bader_charges_and_volumes_in_PBEsol": "Ge -1.34 e and 23.5 Å³; Al +0.20 e and 18.3 Å³", "elastic_dipole_eV": {"PBEsol": [-1.6, 2.2, -1.6, -0.2, 0.5, -0.2], "r²SCAN": [-0.8, 3.5, -0.8, -0.3, 0.2, -0.3], "RPBE": [-0.9, 2.4, -0.9, -0.2, 0.4, -0.2]}, "relaxation_volume_Å3": {"PBEsol": -0.6, "r²SCAN": 1.2, "RPBE": 0.4}}, "hop": {"largest_moves_between_its_ends": "Al by (2.0, 0.0, -2.0) Å", "barrier_eV": {"PBEsol": 0.65, "r²SCAN": 0.81, "RPBE": 0.64}, "migration_dipole_eV": {"PBEsol": [0.5, 4.2, 0.5, -0.2, 0.5, -0.2], "r²SCAN": [0.8, 5.1, 0.8, -0.3, 0.2, -0.3], "RPBE": [0.6, 3.9, 0.6, -0.2, 0.4, -0.2]}, "migration_volume_Å3": {"PBEsol": 3.3, "r²SCAN": 3.9, "RPBE": 3.6}, "slopes_of_the_barrier": {"meV_per_%_of_biaxial_strain": {"(1 1 1)": {"PBEsol": -19, "r²SCAN": -31, "RPBE": -18}, "(1 -1 -1), (1 1 -1)": {"PBEsol": -25, "r²SCAN": -29, "RPBE": -23}, "(1 -1 1)": {"PBEsol": -7, "r²SCAN": -17, "RPBE": -7}}, "meV_per_%_of_strain_under_uniaxial_stress": {"[1 0 0], [0 0 1]": {"PBEsol": 12, "r²SCAN": 11, "RPBE": 10}, "[0 1 0]": {"PBEsol": -39, "r²SCAN": -46, "RPBE": -35}}}, "classical_rates_with_an_assumed_prefactor_of_1e13_per_s": {"at_400_°C": {"log10_of_hops_per_s": {"PBEsol": 8.1, "r²SCAN": 7.0, "RPBE": 8.2}, "factor_at_1_GPa_of_pressure": {"PBEsol": 0.7, "r²SCAN": 0.66, "RPBE": 0.68}, "range_of_the_methods_in_decades": 1.2}}}, "agreement_of_the_methods": "Each of the defect's volumes and slopes has 3 methods. Of the 8 that aren't close to zero, they differ on the sign of 1 (the volume of the saddle), and their range is a median 27% of the largest size.", "series_in_PBEsol": {"hydrostatic_pressure": {"volume_change_%": [-1.5, 0.0, 1.5], "pressure_GPa": [1.28, 0.0, -1.19], "lowest_form": {"mean_distance_from_Ge_to_its_11_nearest_Al_Å": [2.837, 2.851, 2.865], "mean_distance_from_an_empty_site_of_Al_to_its_neighbours_Å": [2.775, 2.789, 2.803]}, "saddle": {"mean_distance_from_Ge_to_its_10_nearest_Al_Å": [2.783, 2.797, 2.811], "mean_distance_from_an_empty_site_of_Al_to_its_neighbours_less_any_that_has_left_its_site_Å": [2.835, 2.849, 2.863]}, "barrier_eV": [0.674, 0.648, 0.623]}, "biaxial_strain_on_(1 1 1)_unless_another_is_named": {"strain_%": [-2.0, -1.0, 0.0, 1.0, 2.0], "stress_GPa": [-3.16, -1.48, 0.0, 1.28, 2.36], "volume_change_per_unit_strain": 1.12, "lowest_form": {"plane": ["(1 -1 -1)", "(1 -1 -1)", null, "(1 1 1)", "(1 1 1)"], "mean_distance_from_Ge_to_its_11_nearest_Al_Å": [2.832, 2.841, 2.851, 2.864, 2.877], "mean_distance_from_an_empty_site_of_Al_to_its_neighbours_Å": [2.766, 2.778, 2.789, 2.801, 2.813]}, "saddle": {"plane": ["(1 -1 1)", "(1 -1 1)", null, "(1 -1 -1)", "(1 -1 -1)"], "mean_distance_from_Ge_to_its_10_nearest_Al_Å": [2.774, 2.786, 2.797, 2.807, 2.817], "mean_distance_from_an_empty_site_of_Al_to_its_neighbours_less_any_that_has_left_its_site_Å": [2.83, 2.839, 2.849, 2.862, 2.875]}, "barrier_eV": [0.667, 0.657, 0.648, 0.622, 0.589]}, "uniaxial_stress_along_[1 0 0]_unless_another_is_named": {"strain_%": [-1.0, 0.0, 1.0], "stress_GPa": [-0.74, 0.0, 0.73], "volume_change_per_unit_strain": 0.3, "lowest_form": {"direction": ["[0 0 1]", null, "[1 0 0]"], "mean_distance_from_Ge_to_its_11_nearest_Al_Å": [2.846, 2.851, 2.853], "mean_distance_from_an_empty_site_of_Al_to_its_neighbours_Å": [2.786, 2.789, 2.792]}, "saddle": {"direction": ["[1 0 0]", null, "[0 1 0]"], "mean_distance_from_Ge_to_its_10_nearest_Al_Å": [2.795, 2.797, 2.802], "mean_distance_from_an_empty_site_of_Al_to_its_neighbours_less_any_that_has_left_its_site_Å": [2.845, 2.849, 2.851]}, "barrier_eV": [0.637, 0.648, 0.611]}}, "run_times": ["PBEsol relaxation and search for lower states of the perfect supercell, in the DFT code (108 atoms): 37 s on 16 vCPUs (AMD EPYC).", "PBEsol relaxation and search for lower states, in the DFT code (107 atoms): 432 s on 16 vCPUs (Intel Xeon).", "PBEsol relaxations and searches for lower states under strain of the perfect supercell, in the DFT code, 7 runs (108 atoms): 57 to 315 s each on 16 vCPUs (AMD EPYC, Intel Xeon).", "PBEsol relaxations and searches for lower states under strain, in the DFT code, in which at least one calculation stopped for want of memory, 3 runs (107 atoms): 233 to 852 s each on 16 vCPUs (AMD EPYC, AMD EPYC 9755).", "PBEsol relaxations and searches for lower states under strain, in the DFT code, 3 runs (107 atoms): 264 to 1,231 s each on 32 vCPUs (AMD EPYC, Intel Xeon).", "PBEsol saddle search, in the DFT code (107 atoms): 151 s on 16 vCPUs (Intel Xeon 6975P-C).", "PBEsol saddle search and search for lower states, in the DFT code, in which at least one calculation stopped for want of memory (107 atoms): 185 s on 16 vCPUs (AMD EPYC).", "PBEsol saddle search and search for lower states, in the DFT code (107 atoms): 428 s on 32 vCPUs (Intel Xeon).", "PBEsol saddle searches and searches for lower states under strain, in the DFT code, in which at least one calculation stopped for want of memory, 3 runs (107 atoms): 151 to 512 s each on 16 vCPUs (AMD EPYC, AMD EPYC 9755, Intel Xeon).", "PBEsol saddle searches and searches for lower states under strain, in the DFT code, in which at least one calculation stopped for want of memory, 3 runs (107 atoms): 444 to 1,399 s each on 32 vCPUs (AMD EPYC 9755, Intel Xeon).", "PBEsol saddle searches and searches for lower states under strain, in the DFT code, 3 runs (107 atoms): 693 to 8,166 s each on 32 vCPUs (Intel Xeon).", "r²SCAN relaxation and search for lower states of the perfect supercell, in the DFT code (108 atoms): 38 s on 16 vCPUs (AMD EPYC).", "r²SCAN relaxation and search for lower states, in the DFT code (107 atoms): 603 s on 16 vCPUs (Intel Xeon).", "r²SCAN saddle search and search for lower states, in the DFT code, in which at least one calculation stopped for want of memory (107 atoms): 494 s on 16 vCPUs (Intel Xeon).", "r²SCAN saddle search and search for lower states, in the DFT code (107 atoms): 519 s on 32 vCPUs (Intel Xeon).", "RPBE relaxation and search for lower states of the perfect supercell, in the DFT code (108 atoms): 37 s on 16 vCPUs (AMD EPYC).", "RPBE relaxation and search for lower states, in the DFT code (107 atoms): 334 s on 16 vCPUs (Intel Xeon 6975P-C).", "RPBE saddle search and search for lower states, in the DFT code, in which at least one calculation stopped for want of memory (107 atoms): 417 s on 16 vCPUs (Intel Xeon).", "RPBE saddle search and search for lower states, in the DFT code (107 atoms): 370 s on 32 vCPUs (Intel Xeon)."]}